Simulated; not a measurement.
{"formula": "CsLi3Y2S5", "space_group": "Cmcm", "property": "refractive index and optical absorption", "method": {"name": "r²SCAN by independent particles, moved to HSE06's gap, without excitons, local fields, phonons or spin–orbit coupling", "program": "dft", "known_error": "In our tests on 54 crystals with direct gaps over 1.2 eV, it missed the refractive index measured below the gap by 3% on average, while Abbe numbers were about a quarter too high, and absorption near the edge was often only half the measured."}, "notes": ["The onsets share the error of HSE06's gap. In our tests on 150 semiconductors to which it gave 1 to 4 eV, HSE06 missed the measured gap by 0.3 eV on average, and was up to about 1 eV too narrow in ionic ones.", "Coordinates of k are in the reciprocal axes of the conventional cell.", "The remaining notes are on the crystal's structure and ground state.", "The gap in r²SCAN is typically 20 to 30% too narrow, by our tests."], "structure": {"cell": {"a": 4.019, "b": 14.683, "c": 16.92}, "sites": [["Cs", "4c", 0, 0.071, 0.25], ["Li", "4c", 0, 0.3597, 0.25], ["Li", "8f", 0, 0.4207, 0.5426], ["Y", "8f", 0, 0.194, 0.5942], ["S", "4c", 0, 0.7723, 0.25], ["S", "8f", 0, 0.176, 0.0674], ["S", "8f", 0, 0.4306, 0.1088]], "relaxed_in": "r²SCAN", "starting_structure": "a guess, made by putting other elements into another crystal's structure, and relaxing or resizing it with learned potentials"}, "values": {"refractive_index_at_long_wavelengths": 2.14, "electronic_permittivity": 4.56, "refractive_index_at_589_nm": 2.22, "refractive_index_at_589_nm_by_polarisation": {"along a": 2.23, "along b": 2.17, "along c": 2.26}, "birefringence_at_long_wavelengths": 0.076, "birefringence_at_589_nm": 0.093, "abbe_number": 18, "onset_of_direct_absorption_at_1_per_μm_eV": 4.01, "onset_above_band_gap_eV": 0.48, "onset_of_direct_absorption_at_10_per_μm_eV": 4.44, "direct_absorption_at_589_nm_per_μm": 0, "efficiency_of_an_ideal_solar_cell_0.5_μm_thick_by_direct_absorption_percent": 0.1}, "ground_state": {"method": "r²SCAN", "program": "dft", "energy_above_hull_meV_per_atom": 0, "magnetic_order": "none"}, "notes_on_the_results": {"notes": ["Every transition is moved up by 0.58 eV, which makes the least direct gap 3.66 eV, as in HSE06. The band gap in HSE06 is 3.53 eV, and without phonons nothing is absorbed between the two.", "The transition across r²SCAN's least direct gap, at a point near k = (0, 0.44, 0), is forbidden or nearly so: its Kane energy 2|p|²/m is under 0.01 eV. The first transition at that point whose mean Kane energy is 1 eV or more lies 0.49 eV higher.", "Direct absorption that is under 1 per μm, but can still matter in a thick piece, begins at the least direct gap of 3.66 eV.", "Some polarisation reaches 1 per μm at 3.85 eV, and at 4.39 eV all of them do, a spread of 0.54 eV. By axis, it is first reached at 3.85 eV along a, 3.99 eV along b and 4.39 eV along c.", "Up to 11 eV, the mean ε₂, smoothed by 0.1 eV, has peaks of 5.9 at 4.8 eV and 7.2 at 7.5 eV."]}, "run_times": {"this_property": ["HSE06 single point with band energies (22 atoms, 20 k-points, bands at 5 k-points): 39 s on 16 vCPUs (Intel Xeon).", "r²SCAN single point with independent-particle optics (22 atoms, 48 k-points, 24-point k-mesh for the optics, 183 bands, k·p interpolation between the k-points): 4.6 min on 4 vCPUs (Intel Xeon).", "r²SCAN single point with independent-particle optics (22 atoms, 48 k-points, 1 k-point for the optics, 62 empty bands): 55 s on 4 vCPUs (Intel Xeon).", "Together these used 33 vCPU-minutes."]}}